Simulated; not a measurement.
{"formula": "NH4C2HO4", "space_group": "P2_1/c", "property": "effective masses", "method": {"name": "r²SCAN+rVV10 without spin–orbit coupling or phonons, as the bare bands' conductivity masses, averaged over each edge's carriers at 300 K", "program": "The DFT code and BoltzTraP2 26.3.1", "known_error": "We have no test on crystals of molecules, whose masses depend strongly on the functional, and whose real carriers often hop as small polarons."}, "notes": ["A carrier's mass is the harmonic mean over directions.", "The distance to the next band is the least at one k-point, among the states within 0.1 eV of the edge.", "Coordinates of k are in the reciprocal axes of the conventional cell.", "The remaining notes are on the crystal's structure and ground state.", "In a crystal of molecules, the gap in r²SCAN+rVV10 was typically 35 to 45% narrower than by G₀W₀ in our tests."], "structure": {"cell": {"a": 4.383, "b": 13.51, "c": 7.095, "beta": 98.55}, "sites": [["C", "4e", 0.1011, 0.1748, 0.3873], ["C", "4e", 0.1758, 0.6593, 0.2732], ["H", "4e", 0.0904, 0.5214, 0.751], ["H", "4e", 0.2301, 0.6399, 0.7612], ["H", "4e", 0.2872, 0.5641, 0.5821], ["H", "4e", 0.3859, 0.2304, 0.0113], ["H", "4e", 0.5318, 0.0445, 0.6957], ["O", "4e", 0.191, 0.2328, 0.9114], ["O", "4e", 0.2327, 0.5719, 0.3233], ["O", "4e", 0.2202, 0.1043, 0.4764], ["O", "4e", 0.3175, 0.7353, 0.3409], ["N", "4e", 0.2674, 0.5673, 0.7251]], "relaxed_in": "r²SCAN+rVV10", "starting_structure": "a calculated one from the Materials Project"}, "values": {"electron_mass_mₑ": 2.6, "electron_masses_by_direction_mₑ": {"at 3° from [101]": 1.4, "at 23° from a": 3.2, "along b": 8.0}, "electron_density_of_states_mass_mₑ": 2.9, "effective_density_of_conduction_states_at_300_K_per_cm3": 1.2e+20, "conduction_bottom_at": "Γ", "distance_to_the_next_conduction_band_eV": 0.0, "hole_mass_mₑ": 2.9, "hole_masses_by_direction_mₑ": {"at 23° from [101]": 1.2, "along b": 5.2, "at 4° from [10−1]": 33}, "hole_density_of_states_mass_mₑ": 6.0, "effective_density_of_valence_states_at_300_K_per_cm3": 3.7e+20, "valence_top_at": "zone-boundary point k = (0.5, 0, 0)", "distance_to_the_next_valence_band_eV": 0.0}, "ground_state": {"method": "r²SCAN+rVV10", "program": "dft", "energy_above_hull_meV_per_atom": 65, "magnetic_order": "none"}, "run_times": {"this_property": ["r²SCAN+rVV10 single point with band energies, 6 runs (48 atoms, 24 k-points): from 6 s (bands at 1 k-point) to 35 s (bands at 320 k-points) on 16 vCPUs, summing to 2.1 min.", "BoltzTraP2, band interpolation and Boltzmann transport (48 atoms, 8 bands, 559 irreducible k-points): 5 s on 4 vCPUs (AMD EPYC).", "Together these used 33 vCPU-minutes."]}}